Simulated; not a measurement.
{"formula": "C12H11BrO2", "space_group": "P2_1", "property": "Bader charges", "method": {"name": "r²SCAN+rVV10, with Bader's analysis of the density", "program": "our DFT code", "known_error": "In our tests on over 100 crystals, our DFT code's and VASP's mean charges of an element differed by 0.01 e in the median, and by about 0.3 e at most, in perchlorates, where our DFT code's match a calculation with all the electrons."}, "notes": ["Sites are numbered by element in the order of the structure's list, and are given only where an element's atoms differ by 0.05 e or more.", "A Bader charge is not an oxidation state: in a salt it's usually smaller, and in an alloy it also counts how the atoms share the space.", "Our own script averages the atoms' charges, and gives any maximum of the density on a bond between two like atoms of a non-metal or metalloid to those atoms.", "The remaining notes are on the crystal's structure and ground state.", "In a crystal of molecules, the gap in r²SCAN+rVV10 was typically 35 to 45% narrower than by G₀W₀ in our tests."], "values": {"mean_charges_e": {"C": 0.14, "H": 0.07, "O": -1.17, "Br": -0.09}, "charges_of_unlike_sites_e": {"C1": -0.04, "C2": -0.01, "C3": 0.0, "C4": 0.52, "C5": 0.44, "C6": 0.0, "C7": -0.04, "C8": -0.04, "C9": -0.03, "C10": -0.13, "C11": 0.98, "C12": 0.01, "H1": 0.05, "H2": 0.05, "H3": 0.06, "H4": 0.08, "H5": 0.07, "H6": 0.06, "H7": 0.08, "H8": 0.07, "H9": 0.05, "H10": 0.11, "H11": 0.1, "O1": -1.12, "O2": -1.22}, "mean_basin_volumes_Å3": {"C": 9.8, "H": 6.3, "O": 16.9, "Br": 35.2}}, "structure": {"cell": {"a": 5.401, "b": 8.893, "c": 10.921, "beta": 91.05}, "sites": [["C", "2a", 0.0083, 0.0079, 0.105], ["C", "2a", 0.0357, 0.9242, 0.7251], ["C", "2a", 0.0428, 0.4485, 0.7802], ["C", "2a", 0.0901, 0.5658, 0.3112], ["C", "2a", 0.1199, 0.8274, 0.2723], ["C", "2a", 0.1448, 0.616, 0.9486], ["C", "2a", 0.2031, 0.8469, 0.4045], ["C", "2a", 0.2493, 0.5, 0.718], ["C", "2a", 0.2912, 0.5743, 0.3881], ["C", "2a", 0.3504, 0.6637, 0.8852], ["C", "2a", 0.3703, 0.7157, 0.4391], ["C", "2a", 0.4046, 0.6079, 0.77], ["H", "2a", -0.0441, 0.4139, 0.1753], ["H", "2a", 0.0593, 0.3268, 0.3138], ["H", "2a", 0.0414, 0.8439, 0.4639], ["H", "2a", 0.1022, 0.6617, 0.0377], ["H", "2a", 0.1704, 0.97, 0.0565], ["H", "2a", 0.227, 0.9263, 0.6937], ["H", "2a", 0.2903, 0.4553, 0.6282], ["H", "2a", 0.2962, 0.9545, 0.419], ["H", "2a", 0.2838, 0.8143, 0.215], ["H", "2a", 0.3766, 0.4705, 0.4194], ["H", "2a", 0.5619, 0.6495, 0.7203], ["O", "2a", 0.018, 0.1863, 0.7402], ["O", "2a", 0.4505, 0.2303, 0.4902], ["Br", "2a", 0.4397, 0.3122, 0.0434]], "relaxed_in": "r²SCAN+rVV10", "starting_structure": "a measured one from the Crystallography Open Database"}, "ground_state": {"method": "r²SCAN+rVV10", "program": "our DFT code", "energy_above_hull_meV_per_atom": 212, "magnetic_order": "none"}, "notes_on_the_results": {"notes": ["The basins leave out 2% of the cell, where the density is under 0.001 electrons per bohr³.", "The remaining notes are on the crystal's structure and ground state.", "Its volume ends 8% smaller than in the measured structure from which it began. The calculation leaves out thermal and zero-point expansion."]}, "run_times": {"this_property": ["Our DFT code, r²SCAN+rVV10 single point with Bader charges (52 atoms, 72 k-points): 24 s on 16 vCPUs (AMD EPYC)."]}}